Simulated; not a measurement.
{"formula": "Y3MgIr3Zn2", "space_group": "Amm2", "property": "optical response and colour of a metal", "method": {"name": "r²SCAN", "program": "dft", "known_error": "In our tests on 21 metals, its reflectance near 633 nm missed the measured one by 4 percentage points in the median, but by 19 to 28 in copper, TiN and AuAl₂, and in an earlier test by 38 in VN."}, "notes": ["The spectrum is that of independent particles, without local fields or spin–orbit coupling. The free electrons' damping isn't calculated, but taken as 0.1 eV. The transitions between bands are smeared by 0.1 eV, and their lifetimes, which would smooth peaks and dips, are left out.", "A reflectance is a flat surface's at normal incidence, and the colour is that of its mirror reflection in daylight. They and ε are means over polarisations. The film is free-standing and has that mean ε, and the sunlight is AM1.5G. The sphere is far smaller than the wavelength, and a value for a range is a mean over photon energy.", "The lowest plasmon is taken as the first energy at which ε₁ rises through zero with an ε₂ under 2, or under 5 if that zero is sharp. The strongest peak of energy loss can lie far higher. Over 8 eV ε₁ often grazes zero, so the plasmon can be many eV wide, and another zero could have counted. Its energy hasn't been tested against measurement."], "values": {"unscreened_plasma_energy_of_free_electrons_eV": 3.51, "least_unscreened_plasma_energy_over_polarisations_eV": 3.29, "polarisation_of_plasmon_and_onset": "along a", "lowest_plasmon_eV": 13.96, "interband_onset_eV": null, "reflectance_percent": {"450 nm": 57, "550 nm": 56, "633 nm": 59, "650 nm": 60}, "permittivity_at_633_nm": {"ε1": -3.7, "ε2": 23}, "interband_ε2": {"0.5 eV": 37, "0.75 eV": 41, "1 eV": 36, "1.25 eV": 40, "1.5 eV": 33, "2 eV": 22, "3 eV": 14, "5 eV": 7.5}, "plasmonic_quality_−ε1/ε2_at_633_nm": 0.16, "colour_CIELAB": {"L*": 80, "a*": 2, "b*": 0, "C*": 2}, "sunlight_absorbed_by_an_opaque_piece_percent": 40, "daylight_through_a_10_nm_film_percent": 21, "width_of_hyperbolic_range_eV": 0.0, "absorption_of_a_small_sphere_in_water_um2_per_um3": {"400 to 700 nm": 14, "700 to 1350 nm": 4.0}, "mean_interband_ε2_from_800_to_2500_nm": 38}, "structure": {"cell": {"a": 3.977, "b": 12.317, "c": 7.119}, "sites": [["Y", "2a", 0, 0, 0], ["Y", "4d", 0, 0.2087, 0.396], ["Mg", "2b", 0.5, 0, 0.3606], ["Ir", "2a", 0, 0, 0.6085], ["Ir", "4e", 0.5, 0.1671, 0.1], ["Zn", "4e", 0.5, 0.1233, 0.7188]], "relaxed_in": "r²SCAN", "starting_structure": "a calculated one from the Open Quantum Materials Database"}, "ground_state": {"method": "r²SCAN", "program": "dft", "energy_above_hull_meV_per_atom": 13, "magnetic_order": "none"}, "notes_on_the_results": {"notes": ["The free electrons' plasma energy is 3.51 eV (3.7 along a, 3.3 along b and 3.5 along c). The plasmon is given for light polarised along a, where the crystal conducts best. That polarisation's ε₁ first rises through zero at 0.94 eV, but with an ε₂ of 29 that is too damped to count as a plasmon. The lowest zero that is sharp, or has little loss, is the plasmon at 13.96 eV.", "For light polarised along a, the ε₂ of the transitions between bands is already over 1 at 0.3 eV, the lowest energy that is looked at, so no onset is given. A clear window, in which it stays under 1 just above the plasmon, is looked for only where the plasmon lies under 5 eV.", "At 633 nm, depending on the polarisation, it reflects 59% along a, 62% along b and 56% along c, a contrast of 6 points.", "The absorption of a small sphere of it in water has no strong, clear peak between 0.5 and 5 eV, but rises to 66 μm² per μm³ by 5 eV. The sphere's plasmon needs ε₁ near −3.5 and a small ε₂.", "From 1.35 eV to 1.84 eV, ε₁ is negative for one polarisation and positive for another, and that is the widest of several such stretches. But to count as hyperbolic it has to be larger in size than ε₂ in both, and no such range is 0.05 eV wide. Within that stretch it comes nearest at 1.60 eV, where ε is 6.8 + 28i along a, −8.6 + 34i along b and −5.9 + 29i along c."]}, "run_times": {"this_property": ["r²SCAN single point with independent-particle optics (9 atoms, 336 k-points, 84-point k-mesh for the optics, 142 bands, k·p interpolation between the k-points): 2.3 min on 4 vCPUs (AMD EPYC)."]}}